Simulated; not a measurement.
{"formula": "AgAlGeSe4", "space_group": "I-4", "property": "piezoelectric response", "method": {"name": "r²SCAN+rVV10, from the Berry phases and stresses of strained cells, the Born charges and the vibrations at Γ, at 0 K, with the response to a field in r²SCAN", "program": "dft", "known_error": "In our tests of r²SCAN on three crystals like wurtzite, d₃₃ was 2 to 20% from the measured one, and a soft crystal's coefficients, or those whose electrons' and atoms' parts largely cancel, can be much further off."}, "notes": ["The coefficients are the independent ones of one domain, in Voigt's notation, with x along a and y in the plane of a and b. e is for a held strain, and d for a free crystal. Both change sign in the inverted crystal.", "The remaining notes are on the crystal's structure and ground state.", "r²SCAN+rVV10 puts Cu's and Ag's filled d levels too high, so such a compound's gap is typically 0.6 to 1.1 eV too narrow, and can close."], "caution": "Some of these results are doubtful; see the notes after them.", "values": {"largest_longitudinal_e_C_per_m2": 0.16, "largest_longitudinal_d_pC_per_N": 2.9, "largest_shear_d_pC_per_N": 5.5, "size_of_hydrostatic_d_pC_per_N": 0.0, "largest_longitudinal_g_mV_m_per_N": 34.5, "largest_thickness_coupling_k2_percent": 0.4, "largest_shear_thickness_coupling_k2_percent": 1.0, "largest_clamped_film_e31f_C_per_m2": 0.15, "largest_harvesting_figure_GPa": 0.29, "e_C_per_m2": {"e14": 0.15, "e15": -0.04, "e31": 0.0, "e36": 0.11}, "d_pC_per_N": {"d14": 5.3, "d15": -1.5, "d31": -0.1, "d36": 4.2}, "elastic_constants_GPa": {"C11": 56.3, "C12": 24.6, "C13": 35.4, "C33": 55.3, "C44": 28.0, "C66": 25.1, "C16": -0.2}}, "structure": {"cell": {"a": 5.79, "c": 10.365}, "sites": [["Ag", "2a", 0, 0, 0], ["Al", "2c", 0, 0.5, 0.25], ["Ge", "2b", 0, 0, 0.5], ["Se", "8g", 0.223, 0.2377, 0.6389]], "relaxed_in": "r²SCAN+rVV10", "starting_structure": "a calculated one, made by putting other elements into a structure from the Materials Project or the Crystallography Open Database and relaxing it with the learned potential PET-OMat"}, "ground_state": {"method": "r²SCAN+rVV10", "program": "dft", "energy_above_hull_meV_per_atom": 0, "magnetic_order": "none"}, "notes_on_the_results": {"notes": ["The longitudinal e is largest in size along (x, y, z) = (0.51, 0.64, 0.58), at +0.16 C/m². Of that, −0.52 comes from the electrons with the atoms held, and +0.68 from the atoms' shifts.", "A plate's most nearly longitudinal thickness vibration has a coupling k² of up to 0.4%, with the plate's normal along (x, y, z) = (0.52, 0.67, 0.54). Along it, the static permittivity with the cell held is 9.4, and the stiffness against stretching is 75 GPa. A shear thickness vibration's k² is up to 1.0%, with the normal along (x, y, z) = (0.61, 0.80, 0.00). Its motion is along (x, y, z) = (0.00, 0.00, 1.00), with an e of 0.15 C/m² in size and a stiffness at zero field of 28.0 GPa. The static permittivity along that normal is 9.2.", "In a film that its substrate holds in the plane, the transverse coefficient e₃₁,f, which is the charge on its faces for a stretch in the plane, is up to 0.15 C/m² in size, with the film's normal along (x, y, z) = (−0.13, 0.99, 0.00). With that normal, e₃₁,f is −0.15 C/m² for a stretch along (x, y, z) = (−0.70, −0.10, 0.71), against +0.15 for one across that. Of the −0.15, +0.42 comes from the electrons with the atoms held, and −0.57 from the atoms' shifts. The harvesting figure e₃₁,f²/ε is up to 0.29 GPa, with the normal along (x, y, z) = (−0.13, 0.99, 0.00), where the film's relative permittivity is 9.2.", "In size, the largest longitudinal d is 2.9 pC/N, along (x, y, z) = (0.51, 0.63, 0.58). The largest voltage coefficient g of a plate with electrodes on its faces, which is d over the free crystal's permittivity, both along its normal, is 34.5 mV m/N, along (x, y, z) = (0.52, 0.64, 0.57). The largest shear coefficient of any cut is 5.5 pC/N in size, with the field along (x, y, z) = (0.61, 0.80, 0.00), and the shear in a plane that contains the field. The crystal isn't polar, so an equal pressure on all sides gives no polarisation.", "The electrons' and the atoms' parts largely cancel, so e and the figures that follow from it are rough."]}, "run_times": {"this_property": ["r²SCAN+rVV10 finite-difference Γ-point phonons with their ground state (7 atoms, 5×5×5 k-mesh): 47 s on 16 vCPUs (AMD EPYC).", "r²SCAN DFPT permittivity and Born charges with their ground state (7 atoms, 5×5×5 k-mesh, further k-points of its own for the field's response): 2.6 min on 4 vCPUs (Intel Xeon Platinum 8488C).", "r²SCAN+rVV10 single point with Berry-phase polarisation, 3 runs (7 atoms, 6×6×6 k-mesh): 14 to 40 s each on 4 vCPUs, summing to 76 s.", "r²SCAN+rVV10 single point with Berry-phase polarisation, 2 runs (7 atoms, 6×6×6 k-mesh): 10 to 14 s each on 16 vCPUs (AMD EPYC).", "Together these used 35 vCPU-minutes."]}}